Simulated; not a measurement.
{"formula": "CsNiF3", "space_group": "P6_3/mmc", "property": "relaxed structure and formation energy", "method": {"name": "r²SCAN+U (U = 2.4 eV on Ni)", "program": "dft", "known_error": "On oxides and halides with a U in our tests, it missed measured formation enthalpies by 0.03 eV per atom and volumes by 1% on average. Its competing phases and elements may have used any of our builds. Put on one zero, their energies agreed within 0.13 meV per atom in nine of ten, but about one magnetic run in fifty ended in another state."}, "notes": ["A learned potential took the relaxation's first steps, and DFT finished it. No distortion of lower symmetry was looked for, except any that an order of spins or orbitals brings, so the crystal may be unstable against one.", "The hull is built from a list of measured and predicted phases of these elements, in the same method. Most of those were relaxed by a learned potential and then loosely by DFT, which in a few left the potential's cell as it was.", "The energies of the metals with a U, and of O₂, F₂ and Cl₂, each have a shift that is fitted to measured formation enthalpies.", "In our tests on fluorides of Cr and Co, the method favoured the metal's higher valence by about 0.2 eV per metal atom, which bears on the energy above the hull.", "The formation energy is relative to bcc Cs, Ni's fitted energy and F₂'s fitted energy.", "The relaxed crystal is itself among the listed phases, one from the Materials Project.", "In our tests on five chlorides and bromides, the gap in r²SCAN with a U was up to 1.5 eV too narrow. We have tested no fluoride, whose gap may be several eV too narrow.", "r²SCAN+U can choose the wrong magnetic order, or give one to a crystal that really has none."], "caution": "Some of these results are doubtful; see the notes after them.", "values": {"formation_energy_eV_per_atom": -2.618, "energy_above_hull_meV_per_atom": 8, "band_gap_eV": 5.15, "gap_is_direct": false, "least_direct_gap_eV": 5.16, "density_g_per_cm3": 4.69, "volume_Å3_per_atom": 17.59, "magnetic_order": "ferromagnetic", "kind_of_order_is_decided_in_this_method": false, "net_moment_μB_per_formula_unit": 2.0, "dimensions_of_bonding": 3, "is_polar": false, "nearest_neighbours_Å": {"Ni–F": 2.02, "Cs–F": 3.13}, "neighbours": {"Cs": "12 F (6 at 3.13 and 6 at 3.33 Å) [CsF₁₂ anticuboctahedron]", "Ni": "6 F at 2.02 Å [NiF₆ octahedron, angles 83 to 97°]", "F": "2 Ni at 2.02 Å (81° apart) and 4 Cs (2 at 3.13 and 2 at 3.33 Å)"}, "shortest_distances_of_other_pairs_Å": {"Ni–Ni": 2.61, "Cs–Ni": 3.83}, "lowest_mixture_of_other_formulas": [{"formula": "Cs4Ni3F10", "space_group": "Cmce", "share_of_atoms": 0.85, "formation_energy_eV_per_atom": -2.671, "structure_is_from": "the Materials Project"}, {"formula": "NiF2", "space_group": "P4_2/mnm", "share_of_atoms": 0.15, "formation_energy_eV_per_atom": -2.309, "structure_is_from": "the Materials Project"}], "energy_above_that_mixture_meV_per_atom": -2}, "measured": ["The measured magnetic order is antiferromagnetic, with ferromagnetic ac planes stacked antiferromagnetically, by neutron diffraction, at low temperature (quoted by Collins and Petrenko, arXiv:cond-mat/9706153, 1997).", "The measured Néel temperature is 2.66 K, from the specific heat, on a single crystal (Orendáč et al., arXiv:cond-mat/0309310, 2003).", "The measured direction of the moments is along a, at a low temperature, by neutron diffraction (quoted by Collins and Petrenko, arXiv:cond-mat/9706153, 1997).", "A real order can be non-collinear, or repeat over a longer distance than any of the few arrangements that are calculated.", "Measured on CsNiF3 (phase not stated): saturation moment per atom 0.12 μB (4.2 K, not the form ordering near 2.7 K).", "Measured: volume 17.60 Å³/atom (diffraction)."], "structure": {"cell": {"a": 6.24, "c": 5.216}, "sites": [["Cs", "2c", "1/3", "2/3", 0.25], ["Ni", "2a", 0, 0, 0], ["F", "6h", 0.8578, 0.7156, 0.25]], "relaxed_in": "r²SCAN+U (U = 2.4 eV on Ni)", "before_relaxation": {"source": "a calculated one from the Materials Project", "space_group": "P6_3/mmc", "cell": {"a": 6.201, "c": 5.19}, "sites": [["Cs", "2c", "1/3", "2/3", 0.25], ["Ni", "2a", 0, 0, 0], ["F", "6h", 0.8568, 0.7136, 0.25]]}}, "notes_on_the_results": {"notes": ["Through its 6 F, Ni shares faces with 2 Ni. That count leaves out Cs.", "The crystal lies 8 meV per atom above another structure of this formula, one from the Materials Project in space group R-3m. That structure has a formation energy of −2.626 eV per atom and 16.2 Å³ per atom, and is listed with 15 atoms in its primitive cell. On its own mesh of k-points, that structure's gap is 5.0 eV in r²SCAN+U (a full calculation may find another magnetic order, and a gap that differs by about 1 eV). The Materials Project or the COD lists a sample in that space group.", "The magnetic order is undecided, since the lowest states are too close to rank with confidence.", "Occupations of the d shells' natural orbitals, out of 1 for each spin, with U = 2.4 eV on Ni: Ni, majority 1.00 × 5 and minority 1.00 × 3, 0.11 × 2.", "The band gap is indirect, from Γ to M. Both edges of the gap belong to the minority spin. The least direct gap within one spin lies at M."]}, "run_times": {"relaxation_and_ground_state": ["r²SCAN+U single point, 8 runs (spin-polarised): from 8 s (10 atoms, 4×4×4 k-mesh, light settings) to 23 s (20 atoms, 32 k-points, light settings) on 4 vCPUs (AMD EPYC), summing to 2.0 min.", "r²SCAN+U single point (20 atoms, 126 k-points, spin-polarised): 12 s on 16 vCPUs (AMD EPYC).", "r²SCAN+U relaxation (10 atoms, 80 k-points, spin-polarised, 6 steps): 15 s on 4 vCPUs (AMD EPYC).", "r²SCAN+U single point (10 atoms, 4×4×4 k-mesh, light settings): 9 s on 4 vCPUs (AMD EPYC).", "r²SCAN+U single point with band energies (10 atoms, 252 k-points, bands at 60 k-points, spin-polarised): 12 s on 16 vCPUs (AMD EPYC).", "r²SCAN+U single point with band energies (10 atoms, 252 k-points, bands at 19 k-points, spin-polarised): 12 s on 4 vCPUs (AMD EPYC).", "Together these used 17 vCPU-minutes."]}}